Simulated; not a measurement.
{"formula": "Cs3TlCa2Br9", "space_group": "P-3m1", "property": "refractive index and optical absorption", "method": {"name": "r²SCAN+rVV10 by independent particles, moved to HSE06's gap, without excitons, local fields, phonons or spin–orbit coupling", "program": "dft", "known_error": "We have no test on magnets, and in our tests on 54 other crystals with direct gaps over 1.2 eV, it missed the refractive index measured below the gap by 3% on average."}, "notes": ["The onsets share the error of HSE06's gap. We have no test on such magnets, and in our tests on 44 magnetic insulators of 3d metals HSE06 missed the measured gap by 0.7 eV on average.", "The remaining notes are on the crystal's structure and ground state.", "r²SCAN+rVV10 can choose the wrong magnetic order, or give one to a crystal that really has none."], "caution": "Some of these results are doubtful; see the notes after them.", "structure": {"cell": {"a": 8.063, "c": 9.884}, "sites": [["Cs", "1a", 0, 0, 0], ["Cs", "2d", "1/3", "2/3", 0.3377], ["Tl", "1b", 0, 0, 0.5], ["Ca", "2d", "1/3", "2/3", 0.8387], ["Br", "3e", 0.5, 0, 0], ["Br", "6i", 0.1697, 0.8303, 0.6689]], "relaxed_in": "r²SCAN+rVV10", "starting_structure": "a calculated one from the Alexandria database"}, "values": {"refractive_index_at_long_wavelengths": 2.0, "electronic_permittivity": 4.0, "refractive_index_at_589_nm": 2.0, "refractive_index_at_589_nm_by_polarisation": {"across c": 1.99, "along c": 2.02}, "birefringence_at_long_wavelengths": 0.278, "birefringence_at_589_nm": 0.074, "abbe_number": null, "onset_of_direct_absorption_at_1_per_μm_eV": 0.85, "onset_above_band_gap_eV": 0.17, "onset_of_direct_absorption_at_10_per_μm_eV": 0.85, "direct_absorption_at_589_nm_per_μm": 0.12, "efficiency_of_an_ideal_solar_cell_0.5_μm_thick_by_direct_absorption_percent": 4.7}, "ground_state": {"method": "r²SCAN+rVV10", "program": "dft", "energy_above_hull_meV_per_atom": 51, "magnetic_order": "antiferromagnetic"}, "notes_on_the_results": {"notes": ["Every transition is moved up by 0.46 eV, which makes the least direct gap 0.85 eV, as in HSE06. The band gap in HSE06 is 0.67 eV, and without phonons nothing is absorbed between the two.", "The transition across r²SCAN+rVV10's least direct gap is weak: its Kane energy 2|p|²/m is 0.13 eV, as a mean over polarisations (0.18 across c and 0.02 along c). No transition at that point up to 3.0 eV higher has a mean Kane energy of 1 eV. But absorption is strong just above that gap, so the transition across the least direct gap doesn't describe the edge.", "Up to 8 eV, the mean ε₂, smoothed by 0.1 eV, has 5 peaks, of which the lowest in energy and the most prominent are 1.4 at 2.5 eV, 2.5 at 4.0 eV, 5.3 at 6.8 eV and 4.7 at 7.6 eV.", "Light of 589 nm lies above the direct gap, so the index there is the real part of a complex one, which we haven't tested and which can change fast with the wavelength. The mean index doesn't rise from 656 nm to 486, where it is 1.92 and 1.76, so it has no Abbe number.", "Sunlight (AM1.5G) offers 61.1 mA/cm² above the band gap of 0.67 eV, of which a film 500 nm thick on a mirror, with no reflection at its front, absorbs 14.1 by direct transitions. With only the radiative loss of a perfect absorber with that gap, a film's efficiency would be 4.7%. That is as uncertain as the absorption near the edge.", "The shift exceeds the gap that it corrects, so the strength of the absorption near the edge is uncertain. Where that absorption is strong, the index is uncertain too, even at long wavelengths. In a magnet one shift for all transitions is crude, and those within an ion's own shell, which colour many such crystals, are missing. Its magnetic order, with its orbitals, has less symmetry than the given structure, and so adds to any difference between polarisations. Domains, or warmth, would average that part out. If p, d or f levels of Tl form a band edge, spin–orbit coupling mixes them, which can brighten a weak or forbidden transition, though not one that parity forbids.", "The order of its spins splits polarisations that the given structure makes alike, so the spread of the onsets is unsure, and the birefringence may owe something to that order.", "The remaining notes are on the crystal's structure and ground state.", "A non-collinear magnetic order, of which none was calculated, is likely to be lower.", "In its magnetic order, a distortion shifts atoms by up to 0.01 Å, which is averaged out in the structure that is given.", "In r²SCAN+rVV10, a gap as narrow as this crystal's is often half the real one, or less.", "By the formula's charges, its Tl has a partly filled s shell, so in the real crystal those ions may split into two valences, and have no moments. In our tests the lowest forms of BaBiO₃, SrBiO₃ and BiO₂ had two Bi sites and no moments."]}, "run_times": {"this_property": ["HSE06 single point with band energies, 2 runs (30 atoms, 9 k-points, spin-polarised): 2.7 min (bands at 5 k-points) and 2.7 min (bands at 6 k-points) on 32 vCPUs (Intel Xeon).", "r²SCAN+rVV10 single point with independent-particle optics (30 atoms, 72 k-points, 330 bands, k·p interpolation between the k-points, spin-polarised): 7.0 min on 16 vCPUs (Intel Xeon).", "r²SCAN+rVV10 single point with independent-particle optics (30 atoms, 72 k-points, 1 k-point for the optics, 61 empty bands, spin-polarised): 2.6 min on 16 vCPUs (Intel Xeon).", "Together these used 5.4 vCPU-hours."]}}